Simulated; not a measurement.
{"formula": "YCoSb2", "space_group": "P4/nmm", "property": "magnetic ground state among collinear orders", "method": {"name": "r²SCAN", "program": "dft", "known_error": "On metals of V to Ni other than oxides and halides in our tests, it told rightly whether a magnet has a net moment or is an antiferromagnet in 82 of 96, made strong magnets' net moments 14% too large on average, and gave moments to 13 of 22 that have no magnetic order. Its competing phases and elements may have used any of our builds. Put on one zero, their energies agreed within 0.13 meV per atom in nine of ten, but about one magnetic run in fifty ended in another state."}, "notes": ["The moments are spins alone, and a site's is that within a sphere whose radius is about 0.4 of its atom's shortest bond.", "The values with spin–orbit coupling rest on a further run, with no atom moved and the spins started along c. All the others leave it out.", "r²SCAN puts the magnetic metals Cr, Fe and Co too low in energy beside many of their compounds, so one that has been made can seem unstable, most of all where that element is among its competing phases.", "Plain r²SCAN's moments in the antiferromagnetic metals that we tested were about right where the measured ones are large, but 1 to 2 μB too high where those are about 2 μB or less. Plain r²SCAN also gives moments, small or large, to many metals that have no magnetic order."], "caution": "Some of these results are doubtful; see the notes after them.", "values": {"magnetic_order": "antiferromagnetic", "kind_of_order_is_decided_in_this_method": true, "net_moment_μB_per_formula_unit": 0.0, "site_moments_μB": {"Co": [1.31, -1.31]}, "with_spin_orbit": {"sizes_of_spin_moments_μB": {"Co": 1.31}}, "without_it_on_the_same_k_points": {"sizes_of_spin_moments_μB": {"Co": 1.32}}, "list_of_orders": [{"order": "the ground state's order (spins opposed in 1/4 of the Co–Co pairs at 3.06 Å and all at 9.50 Å)", "energy_meV_per_magnetic_atom": -6.1}, {"order": "spins opposed in none of the Co–Co pairs at 3.06 Å and half at 9.50 Å", "energy_meV_per_magnetic_atom": -1.5}, {"order": "spins opposed in none of the Co–Co pairs at 3.06 Å and all at 9.50 Å", "energy_meV_per_magnetic_atom": -0.2}, {"order": "parallel spins", "energy_meV_per_magnetic_atom": 0}, {"order": "spins opposed in all of the Co–Co pairs at 3.06 Å and none at 9.50 Å", "energy_meV_per_magnetic_atom": 171}]}, "structure": {"origin_choice": 2, "cell": {"a": 4.337, "c": 9.475}, "sites": [["Y", "2c", 0.25, 0.25, 0.2379], ["Co", "2a", 0.75, 0.25, 0], ["Sb", "2b", 0.75, 0.25, 0.5], ["Sb", "2c", 0.25, 0.25, 0.8608]], "relaxed_in": "r²SCAN", "starting_structure": "a calculated one from the Alexandria database"}, "ground_state": {"method": "r²SCAN", "program": "dft", "energy_above_hull_meV_per_atom": 110}, "notes_on_the_results": {"notes": ["By their coarse meshes of k-points, the list's energies can be several meV off.", "Spins are opposed in 1/4 of the Co–Co pairs at 3.07 Å and in half at 4.34 Å. The spins form (112) layers 2.6 Å apart, two up and two down.", "This is the lowest state found from 11 collinear starts. The list's distances and energies, per Co, are from rougher runs with fewer k-points, on the structure relaxed from parallel spins. With the two compared states relaxed and with the full k-points, this state lies 11.4 meV per Co below parallel spins. The list leaves out further states, from +46 up.", "In its magnetic order, a distortion shifts atoms by up to 0.03 Å, which is averaged out in the structure that is given."]}}